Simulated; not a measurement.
{"formula": "C14H19NO", "space_group": "Pc", "property": "electric field gradients and quadrupole couplings", "method": {"name": "r²SCAN+rVV10", "program": "dft", "known_error": "In our tests on 74 crystals, 83 quadrupole couplings of various elements lay typically 10% from the measured ones, and within 25% four times in five, though small ones can be far off."}, "notes": ["The gradients are for atoms at rest. Vzz is the tensor's principal value of largest size. A coupling is the size of eQVzz/h, for the isotope's tabulated quadrupole moment Q (Stone, IAEA, INDC(NDS)-0833, 2021). A site's number counts its element's sites in the structure's order.", "Our tests had no ²H, and no ¹⁴N in a molecule. Where water or a CH₃, NH₃ or NH₄ group turns, a measured coupling is an average, and can be far smaller.", "The remaining notes are on the crystal's structure and ground state.", "In a crystal of molecules, the gap in r²SCAN+rVV10 was typically 35 to 45% narrower than by G₀W₀ in our tests."], "caution": "Some of these results are doubtful; see the notes after them.", "values": {"sites": {"C1": {"Vzz_1e21_V_per_m2": 2.63, "asymmetry": 0.68}, "C2": {"Vzz_1e21_V_per_m2": 2.32, "asymmetry": 0.81}, "C3": {"Vzz_1e21_V_per_m2": 3.1, "asymmetry": 0.08}, "C4": {"Vzz_1e21_V_per_m2": 2.67, "asymmetry": 0.31}, "C5": {"Vzz_1e21_V_per_m2": 3.04, "asymmetry": 0.13}, "C6": {"Vzz_1e21_V_per_m2": -0.59, "asymmetry": 0.56}, "C7": {"Vzz_1e21_V_per_m2": 1.95, "asymmetry": 0.11}, "C8": {"Vzz_1e21_V_per_m2": 2.77, "asymmetry": 0.36}, "C9": {"Vzz_1e21_V_per_m2": 2.06, "asymmetry": 0.31}, "C10": {"Vzz_1e21_V_per_m2": 0.67, "asymmetry": 1.0}, "C11": {"Vzz_1e21_V_per_m2": 2.88, "asymmetry": 0.14}, "C12": {"Vzz_1e21_V_per_m2": -0.6, "asymmetry": 0.64}, "C13": {"Vzz_1e21_V_per_m2": 2.98, "asymmetry": 0.03}, "C14": {"Vzz_1e21_V_per_m2": 2.89, "asymmetry": 0.24}, "H1": {"Vzz_1e21_V_per_m2": 2.88, "asymmetry": 0.06, "isotope": "2H", "quadrupole_coupling_size_MHz": 0.199, "highest_NQR_line_MHz": 0.152}, "H2": {"Vzz_1e21_V_per_m2": 2.87, "asymmetry": 0.07, "isotope": "2H", "quadrupole_coupling_size_MHz": 0.199, "highest_NQR_line_MHz": 0.152}, "H3": {"Vzz_1e21_V_per_m2": 2.72, "asymmetry": 0.02, "isotope": "2H", "quadrupole_coupling_size_MHz": 0.188, "highest_NQR_line_MHz": 0.142}, "H4": {"Vzz_1e21_V_per_m2": 2.62, "asymmetry": 0.21, "isotope": "2H", "quadrupole_coupling_size_MHz": 0.181, "highest_NQR_line_MHz": 0.145}, "H5": {"Vzz_1e21_V_per_m2": 2.74, "asymmetry": 0.02, "isotope": "2H", "quadrupole_coupling_size_MHz": 0.189, "highest_NQR_line_MHz": 0.143}, "H6": {"Vzz_1e21_V_per_m2": 2.72, "asymmetry": 0.05, "isotope": "2H", "quadrupole_coupling_size_MHz": 0.188, "highest_NQR_line_MHz": 0.143}, "H7": {"Vzz_1e21_V_per_m2": 2.69, "asymmetry": 0.02, "isotope": "2H", "quadrupole_coupling_size_MHz": 0.186, "highest_NQR_line_MHz": 0.14}, "H8": {"Vzz_1e21_V_per_m2": 2.55, "asymmetry": 0.07, "isotope": "2H", "quadrupole_coupling_size_MHz": 0.176, "highest_NQR_line_MHz": 0.135}, "H9": {"Vzz_1e21_V_per_m2": 2.93, "asymmetry": 0.05, "isotope": "2H", "quadrupole_coupling_size_MHz": 0.203, "highest_NQR_line_MHz": 0.155}, "H10": {"Vzz_1e21_V_per_m2": 2.51, "asymmetry": 0.04, "isotope": "2H", "quadrupole_coupling_size_MHz": 0.174, "highest_NQR_line_MHz": 0.132}, "H11": {"Vzz_1e21_V_per_m2": 2.74, "asymmetry": 0.03, "isotope": "2H", "quadrupole_coupling_size_MHz": 0.19, "highest_NQR_line_MHz": 0.144}, "H12": {"Vzz_1e21_V_per_m2": 3.15, "asymmetry": 0.15, "isotope": "2H", "quadrupole_coupling_size_MHz": 0.217, "highest_NQR_line_MHz": 0.171}, "H13": {"Vzz_1e21_V_per_m2": 2.71, "asymmetry": 0.04, "isotope": "2H", "quadrupole_coupling_size_MHz": 0.187, "highest_NQR_line_MHz": 0.143}, "H14": {"Vzz_1e21_V_per_m2": 2.6, "asymmetry": 0.04, "isotope": "2H", "quadrupole_coupling_size_MHz": 0.18, "highest_NQR_line_MHz": 0.137}, "H15": {"Vzz_1e21_V_per_m2": 2.67, "asymmetry": 0.03, "isotope": "2H", "quadrupole_coupling_size_MHz": 0.184, "highest_NQR_line_MHz": 0.139}, "H16": {"Vzz_1e21_V_per_m2": 2.79, "asymmetry": 0.07, "isotope": "2H", "quadrupole_coupling_size_MHz": 0.193, "highest_NQR_line_MHz": 0.148}, "H17": {"Vzz_1e21_V_per_m2": 2.92, "asymmetry": 0.06, "isotope": "2H", "quadrupole_coupling_size_MHz": 0.202, "highest_NQR_line_MHz": 0.155}, "H18": {"Vzz_1e21_V_per_m2": 2.88, "asymmetry": 0.06, "isotope": "2H", "quadrupole_coupling_size_MHz": 0.199, "highest_NQR_line_MHz": 0.152}, "H19": {"Vzz_1e21_V_per_m2": 2.87, "asymmetry": 0.07, "isotope": "2H", "quadrupole_coupling_size_MHz": 0.199, "highest_NQR_line_MHz": 0.152}, "O": {"Vzz_1e21_V_per_m2": 15.8, "asymmetry": 1.0, "isotope": "17O", "quadrupole_coupling_size_MHz": 9.77, "highest_NQR_line_MHz": 2.58}, "N": {"Vzz_1e21_V_per_m2": -8.97, "asymmetry": 0.3, "Vzz_axis": "at 61° to the line to its nearest atom, an H", "isotope": "14N", "quadrupole_coupling_size_MHz": 4.44, "highest_NQR_line_MHz": 3.66}}}, "structure": {"cell": {"a": 5.013, "b": 8.875, "c": 13.496, "beta": 106.95}, "sites": [["C", "2a", 0, 0.0201, 0], ["C", "2a", 0.0874, 0.0906, 0.0906], ["C", "2a", 0.1697, 0.091, 0.4603], ["C", "2a", 0.194, 0.4546, 0.786], ["C", "2a", 0.1956, 0.3472, 0.8611], ["C", "2a", 0.248, 0.2292, 0.5318], ["C", "2a", 0.3711, 0.0712, 0.1669], ["C", "2a", 0.4209, 0.4494, 0.2974], ["C", "2a", 0.4238, 0.6651, 0.716], ["C", "2a", 0.4189, 0.0896, 0.7089], ["C", "2a", 0.4246, 0.3354, 0.9485], ["C", "2a", 0.4808, 0.7983, 0.1323], ["C", "2a", 0.6491, 0.4611, 0.3857], ["C", "2a", 0.6507, 0.432, 0.961], ["H", "2a", 0.0187, 0.2725, 0.8519], ["H", "2a", 0.0156, 0.4629, 0.7173], ["H", "2a", 0.0599, 0.2702, 0.549], ["H", "2a", 0.1501, 0.1562, 0.3185], ["H", "2a", 0.2383, 0.1256, 0.7328], ["H", "2a", 0.2481, 0.3546, 0.1472], ["H", "2a", 0.3156, 0.3178, 0.488], ["H", "2a", 0.366, 0.0367, 0.4579], ["H", "2a", 0.425, 0.2506, 1.0062], ["H", "2a", 0.5317, 0.0926, 0.127], ["H", "2a", 0.5351, 0.3098, 0.6721], ["H", "2a", 0.5942, 0.157, 0.3047], ["H", "2a", 0.5989, 0.0882, 0.7784], ["H", "2a", 0.6146, 0.3481, 0.1918], ["H", "2a", 0.6677, 0.1633, 0.6129], ["H", "2a", 0.8266, 0.3873, 0.3939], ["H", "2a", 0.8314, 0.4224, 0.0285], ["H", "2a", 0.789, 0.0388, 0.9504], ["H", "2a", 0.9452, 0.1649, 0.1147], ["O", "2a", 0.0145, 0.1327, 0.358], ["N", "2a", 0.4056, 0.1797, 0.2522]], "relaxed_in": "r²SCAN+rVV10", "starting_structure": "a measured one from the Crystallography Open Database"}, "ground_state": {"method": "r²SCAN+rVV10", "program": "dft", "energy_above_hull_meV_per_atom": 147, "magnetic_order": "none"}, "notes_on_the_results": {"notes": ["By Löwdin's projections, N's p orbital along the axis of Vzz holds 1.65 electrons, and the two across it 1.19 each on average. These counts move charge from anions to cations, so they compare only between sites with like neighbours, and to about 0.03 electron. In our tests such counts followed large changes of a gradient, but not always those of about 10%.", "Where the asymmetry is near 1, Vzz's sign and axis say little."]}, "run_times": {"this_property": ["r²SCAN+rVV10 single point with electric field gradients (70 atoms, 72 k-points): 22 s on 16 vCPUs (AMD EPYC).", "r²SCAN+rVV10 single point (70 atoms, 72 k-points): 37 s on 16 vCPUs (AMD EPYC).", "Together these used 16 vCPU-minutes."]}}